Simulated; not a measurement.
{"formula": "Na2PbMnBr6", "space_group": "R3", "property": "electric field gradients and quadrupole couplings", "method": {"name": "r²SCAN+U+rVV10 (U = 1.7 eV on Mn)", "program": "dft", "known_error": "In our tests on 74 crystals, none a known magnet or with a U, 83 quadrupole couplings lay typically 10% from the measured ones, but small ones can be far off, and in four salts with nearly degenerate d orbitals Fe's Mössbauer splittings were mostly 1.6 to 3 times too large."}, "notes": ["The gradients are for atoms at rest. Vzz is the tensor's principal value of largest size. A coupling is the size of eQVzz/h, for the isotope's tabulated quadrupole moment Q (Stone, IAEA, INDC(NDS)-0833, 2021). A site's number counts its element's sites in the structure's order.", "Spin–orbit coupling is left out, which can move the gradients at and beside Pb. In our tests it moved some heavy elements' by next to nothing, and Bi's in Bi₂Se₃ by over half.", "We haven't compared a gradient at Pb with measurement, so the known error doesn't cover it.", "The gradients are those of the magnetic state, whose order, uneven filling of the orbitals or slight distortion can give a site a gradient or an asymmetry that the structure's symmetry forbids. Where it makes a site's atoms differ, the largest is given. An NQR line leaves out the hyperfine field of that order, which would split it.", "The remaining notes are on the crystal's structure and ground state.", "In our tests on five chlorides and bromides, the gap in r²SCAN with a U was up to 1.5 eV too narrow.", "With spin–orbit coupling a gap in r²SCAN+U+rVV10 is usually too narrow, so it needn't be nearer the real one than the gap without.", "r²SCAN+U+rVV10 can choose the wrong magnetic order, or give one to a crystal that really has none."], "values": {"sites": {"Na1": {"Vzz_1e21_V_per_m2": 0.28, "asymmetry": 0.0, "isotope": "23Na", "quadrupole_coupling_size_MHz": 0.7, "highest_NQR_line_MHz": 0.35}, "Na2": {"Vzz_1e21_V_per_m2": 0.04, "asymmetry": 0.01, "isotope": "23Na", "quadrupole_coupling_size_MHz": 0.099, "highest_NQR_line_MHz": 0.05}, "Pb": {"Vzz_1e21_V_per_m2": 1.7, "asymmetry": 0.03}, "Mn": {"Vzz_1e21_V_per_m2": 0.072, "asymmetry": 0.01, "isotope": "55Mn", "quadrupole_coupling_size_MHz": 0.574, "highest_NQR_line_MHz": 0.172}, "Br1": {"Vzz_1e21_V_per_m2": 16.5, "asymmetry": 0.46, "Vzz_axis": "at 16° to its shortest bond (to Mn)", "isotope": "79Br", "quadrupole_coupling_size_MHz": 123, "highest_NQR_line_MHz": 63.8}, "Br2": {"Vzz_1e21_V_per_m2": 15.7, "asymmetry": 0.39, "Vzz_axis": "at 27° to its shortest bond (to Mn)", "isotope": "79Br", "quadrupole_coupling_size_MHz": 117, "highest_NQR_line_MHz": 60.1}}}, "structure": {"cell": {"a": 7.235, "c": 19.61}, "sites": [["Na", "3a", 0, 0, 0], ["Na", "3a", 0, 0, 0.4922], ["Pb", "3a", 0, 0, 0.1925], ["Mn", "3a", 0, 0, 0.6876], ["Br", "9b", 0.0085, 0.3611, 0.4253], ["Br", "9b", 0.0362, 0.6625, 0.2663]], "relaxed_in": "r²SCAN+U+rVV10 (U = 1.7 eV on Mn)", "starting_structure": "a calculated one from the Alexandria database"}, "ground_state": {"method": "r²SCAN+U+rVV10", "program": "dft", "energy_above_hull_meV_per_atom": 39, "magnetic_order": "antiferromagnetic"}, "notes_on_the_results": {"notes": ["By Löwdin's projections, Br1's p orbital along the axis of Vzz holds 1.77 electrons, and the two across it 1.92 each on average; Br2's p orbital along the axis of Vzz holds 1.75 electrons, and the two across it 1.91 each on average. These counts move charge from anions to cations, so they compare only between sites with like neighbours, and to about 0.03 electron. In our tests an imbalance of under 0.2 electron followed the gradient poorly.", "The remaining notes are on the crystal's structure and ground state.", "The spins lie 7.2 Å or more apart and hardly couple, so they would be paramagnetic at all but the lowest temperatures."]}, "run_times": {"this_property": ["r²SCAN+U+rVV10 single point with electric field gradients (20 atoms, 100 k-points, spin-polarised): 68 s on 16 vCPUs (Intel Xeon).", "r²SCAN+U+rVV10 single point (20 atoms, 100 k-points, spin-polarised): 2.0 min on 16 vCPUs (Intel Xeon).", "Together these used 50 vCPU-minutes."]}}